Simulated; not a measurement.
{"formula": "KEuVO4", "space_group": "Cmcm", "property": "Mössbauer parameters", "of": {"nucleus": "151Eu"}, "method": {"name": "r²SCAN", "program": "dft", "known_error": "In our tests its isomer shifts missed 26 measured ones by 1.3 mm/s on average, of a range of 14."}, "notes": ["The parameters are for atoms at rest. Velocities are for the γ ray of 21.54 keV. The coupling is eQVzz, for the ground level's tabulated quadrupole moment Q of +903 mb (Stone, IAEA, INDC(NDS)-0833, 2021).", "The isomer shift is against EuF₃, from the density at the nucleus by a straight line that is fitted to the measured shifts of 26 sites. It spreads the shifts of Eu(II) about half as widely again as they are measured. For Eu(III) it has held only in oxides and a fluoride. Beside Cl and Br, r²SCAN left that ion partly divalent, and its shift 4 mm/s too low. We haven't compared this nucleus's calculated couplings with measured ones.", "Spin–orbit coupling is left out, which can move the gradients at and beside Eu. In our tests it moved some heavy elements' by next to nothing, and Bi's in Bi₂Se₃ by over half.", "The gradients are those of the magnetic state, whose order, uneven filling of the orbitals or slight distortion can give a site a gradient or an asymmetry that the structure's symmetry forbids.", "The remaining notes are on the crystal's structure and ground state.", "r²SCAN can make the volume of a compound of divalent Eu 5% too small.", "r²SCAN puts europium's filled 4f states too high, so the real gap may be much wider than r²SCAN's.", "r²SCAN can choose the wrong magnetic order, or give one to a crystal that really has none."], "caution": "The crystal's structure or ground state is in some doubt; see the notes after the results.", "values": {"sites": {"Eu": {"isomer_shift_mm_per_s": -10.8, "quadrupole_coupling_mm_per_s": 19.1, "Vzz_1e21_V_per_m2": 15.2, "asymmetry": 0.18, "Vzz_axis": "along a"}}}, "structure": {"cell": {"a": 5.922, "b": 9.813, "c": 7.727}, "sites": [["K", "4c", 0, 0.3145, 0.25], ["Eu", "4a", 0, 0, 0], ["V", "4c", 0, 0.6565, 0.25], ["O", "8f", 0, 0.2389, 0.5747], ["O", "8g", 0.2417, 0.5524, 0.25]], "relaxed_in": "r²SCAN", "starting_structure": "a calculated one from the Open Quantum Materials Database"}, "ground_state": {"method": "r²SCAN", "program": "dft", "energy_above_hull_meV_per_atom": 42, "magnetic_order": "ferromagnetic"}, "notes_on_the_results": {"notes": ["No hyperfine field is given, since in our tests at Eu and Gd its contact part was 3 to 8 times the whole measured field.", "The remaining notes are on the crystal's structure and ground state.", "The crystal lies 42 meV per atom above another structure of this formula, one built by analogy with a form of KSrVO₄, in space group P2_12_12_1."]}, "run_times": {"this_property": ["r²SCAN single point with electric field gradients, 2 runs (14 atoms, spin-polarised): 27 s (420 k-points) and 2.2 min (1,008 k-points) on 16 vCPUs."]}}